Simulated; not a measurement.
{"formula": "TlHS4", "space_group": "P-1", "property": "relaxed structure and formation energy", "method": {"name": "r²SCAN+rVV10", "program": "our DFT code", "known_error": "On layered crystals in our tests, it missed measured formation enthalpies by 0.08 eV per atom and volumes by 1.9% on average. Its competing phases and elements may have used any of our builds. Put on one zero, their energies agreed within 0.13 meV per atom in nine of ten, but about one magnetic run in fifty ended in another state."}, "notes": ["The values with spin–orbit coupling rest on a further run, with no atom moved. All the others leave it out. In our tests on six compounds, our DFT code and VASP differed by 0.01 eV per atom on average in the coupling's effect on the formation energy.", "The hull is built from a list of measured and predicted phases of these elements, in the same method. Most of those were relaxed by a learned potential and then loosely by DFT, which in a few left the potential's cell as it was.", "Without spin–orbit coupling, which lowers free atoms of Tl, Pb, Bi and Po, the cohesive energy is too high.", "A label such as S1 counts that element's sites, in the structure's order.", "The formation energy is relative to hcp Tl, H₂ molecules and orthorhombic S₈.", "Our list of phases has no other structure of this formula, so none was compared.", "The gap in r²SCAN+rVV10 is typically 20 to 30% too narrow, by our tests."], "caution": "Some of these results are doubtful; see the notes after them.", "values": {"formation_energy_eV_per_atom": -0.111, "energy_above_hull_meV_per_atom": 49, "cohesive_energy_eV_per_atom": 2.94, "band_gap_eV": 1.76, "gap_is_direct": false, "least_direct_gap_eV": 2.03, "density_g_per_cm3": 3.84, "volume_Å3_per_atom": 24.02, "magnetic_order": "none", "formation_energy_with_spin_orbit_eV_per_atom": -0.085, "band_gap_with_spin_orbit_eV": 1.74, "least_direct_gap_with_spin_orbit_eV": 2.04, "dimensions_of_bonding": 2, "is_polar": false, "nearest_neighbours_Å": {"H–S": 1.37, "S–S": 2.06, "Tl–S": 3.05}, "neighbours": {"Tl": "10 S at 3.05 to 3.59 Å [3 more S at 4.10 to 4.21 Å]", "H": "1 S at 1.37 Å, facing 1 S at 2.32 Å (S–H···S 153°)", "S1": "1 S at 2.06 Å and 3 Tl (1 at 3.05, 1 at 3.16 and 1 at 3.20 Å)", "S2": "1 H at 1.37 Å, 1 S at 2.08 Å and 2 Tl at 3.57 and 3.59 Å", "S3": "2 S at 2.06 Å (111° apart) and 3 Tl (1 at 3.26, 1 at 3.36 and 1 at 3.50 Å)", "S4": "2 S at 2.06 and 2.08 Å (108° apart) and 2 Tl at 3.43 and 3.53 Å"}, "lowest_mixture_of_other_formulas": [{"formula": "Tl2S5", "space_group": "P2_12_12_1", "share_of_atoms": 0.583, "formation_energy_eV_per_atom": -0.2, "structure_is_from": "the Materials Project"}, {"formula": "H2S", "space_group": "Pbcm", "share_of_atoms": 0.25, "formation_energy_eV_per_atom": -0.175, "structure_is_from": "the Materials Project"}, {"formula": "S", "share_of_atoms": 0.167}], "energy_above_that_mixture_meV_per_atom": 49}, "structure": {"cell": {"a": 5.842, "b": 6.462, "c": 9.324, "alpha": 79.46, "beta": 77.22, "gamma": 57.38}, "sites": [["Tl", "2i", 0.2651, 0.274, 0.2931], ["H", "2i", 0.0992, 0.8444, 0.142], ["S", "2i", 0.1781, 0.1652, 0.6396], ["S", "2i", 0.3116, 0.8676, 0.0606], ["S", "2i", 0.4119, 0.3198, 0.6265], ["S", "2i", 0.3812, 0.4268, 0.828]], "relaxed_in": "r²SCAN+rVV10", "before_relaxation": {"source": "a calculated one from the Alexandria database", "space_group": "P-1", "cell": {"a": 5.859, "b": 6.111, "c": 10.993, "alpha": 81.28, "beta": 80.56, "gamma": 62.14}, "sites": [["Tl", "2i", 0.2322, 0.2382, 0.3499], ["H", "2i", 0.0516, 0.8625, 0.1619], ["S", "2i", 0.2057, 0.1985, 0.6495], ["S", "2i", 0.2551, 0.8977, 0.0973], ["S", "2i", 0.4218, 0.3837, 0.6516], ["S", "2i", 0.4498, 0.4267, 0.8307]]}}, "notes_on_the_results": {"notes": ["DFT reaches this structure both by itself and after a learned potential has taken the relaxation's first steps. No distortion of lower symmetry was looked for, except any that an order of spins or orbitals brings, so the crystal may be unstable against one.", "The crystal's relaxation moved far from the starting structure.", "Through its 10 S, Tl shares faces with 2 Tl, edges with 3 Tl, and corners with 2 Tl.", "The strongest bonds, judged by their lengths, form layers, and the shortest contact between those is H–S at 2.95 Å. Between atoms other than H it is S–S at 3.36 Å.", "No moments survive from a start with parallel spins.", "The band gap is indirect, from a point near k = (0.52, 0.42, −0.1) to Γ. The least direct gap lies at a point near k = (−0.03, 0.46, 0.11). Here k is in the reciprocal axes of the conventional cell."]}, "run_times": {"relaxation_and_ground_state": ["The learned potential PET-MAD, first guess at the structure, which DFT may not use (12 atoms): 25 s on 4 vCPUs (AMD EPYC).", "Our DFT code, r²SCAN+rVV10 single point, 2 runs (12 atoms, 32 k-points, spin-polarised): 5 to 9 s each on 16 vCPUs (Intel Xeon).", "Our DFT code, r²SCAN+rVV10 single point (12 atoms, 24 k-points): 9 s on 4 vCPUs (Intel Xeon).", "Our DFT code, r²SCAN+rVV10 relaxation, 7 runs (12 atoms): from 7 s (24 k-points, 2 steps) to 46 s (32 k-points, 17 steps) on 16 vCPUs (Intel Xeon), summing to 2.1 min.", "Our DFT code, r²SCAN+rVV10 single point with band energies, 2 runs (12 atoms, 40 k-points): 5 s (bands at 44 k-points) and 11 s (bands at 144 k-points) on 16 vCPUs (Intel Xeon).", "Our DFT code, r²SCAN+rVV10 single point with band energies, 2 runs (12 atoms, 40 k-points): 15 s (bands at 15 k-points) and 16 s (bands at 10 k-points) on 4 vCPUs (Intel Xeon).", "Our DFT code, r²SCAN+rVV10+SOC single point with band energies (12 atoms, 24 k-points, bands at 14 k-points): 10 s on 16 vCPUs (Intel Xeon).", "Together these used 49 vCPU-minutes."]}}